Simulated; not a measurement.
{"formula": "ZrTi4Mn5", "space_group": "P4/mmm", "property": "relaxed structure and formation energy", "method": {"name": "r²SCAN", "program": "dft", "known_error": "On magnetic metals in our tests, it missed measured formation enthalpies by 0.08 eV per atom and volumes by 2% on average. Its competing phases and elements may have used any of our builds. Put on one zero, their energies agreed within 0.13 meV per atom in nine of ten, but about one magnetic run in fifty ended in another state."}, "notes": ["A learned potential took the relaxation's first steps, and DFT finished it. No distortion of lower symmetry was looked for, except any that an order of spins or orbitals brings, so the crystal may be unstable against one.", "The hull is built from a list of measured and predicted phases of these elements, in the same method. Most of those were relaxed by a learned potential and then loosely by DFT, which in a few left the potential's cell as it was.", "In our tests the cohesive energies of 22 transition metals missed by 0.4 eV per atom on average, and a compound carries its elements' errors in proportion.", "The states at the Fermi level are averaged over about 0.1 eV.", "A label such as Ti1 counts that element's sites, in the structure's order.", "Our list of phases has no other structure of this formula, so none was compared.", "r²SCAN can give a metal moments that are too large, or that the real one lacks, and can choose the wrong order.", "r²SCAN's large moments on Mn made several metals' volumes over 5% too large in our tests."], "structure": {"cell": {"a": 3.05, "c": 16.294}, "sites": [["Zr", "1a", 0, 0, 0], ["Ti", "2g", 0, 0, 0.223], ["Ti", "2g", 0, 0, 0.4025], ["Mn", "1d", 0.5, 0.5, 0.5], ["Mn", "2h", 0.5, 0.5, 0.1237], ["Mn", "2h", 0.5, 0.5, 0.313]], "relaxed_in": "r²SCAN", "before_relaxation": {"source": "a calculated one from the Alexandria database", "space_group": "P4/mmm", "cell": {"a": 3.038, "c": 15.208}, "sites": [["Zr", "1a", 0, 0, 0], ["Ti", "2g", 0, 0, 0.2074], ["Ti", "2g", 0, 0, 0.4029], ["Mn", "1d", 0.5, 0.5, 0.5], ["Mn", "2h", 0.5, 0.5, 0.113], ["Mn", "2h", 0.5, 0.5, 0.3059]]}}, "values": {"formation_energy_eV_per_atom": -0.1, "energy_above_hull_meV_per_atom": 25, "cohesive_energy_eV_per_atom": 4.16, "band_gap_eV": 0.0, "states_at_fermi_level_per_eV_per_atom": 0.9, "unenhanced_sommerfeld_coefficient_mJ_per_K2_per_mol_of_atoms": 2.12, "density_g_per_cm3": 6.11, "volume_Å3_per_atom": 15.16, "magnetic_order": "ferrimagnetic", "kind_of_order_is_decided_in_this_method": true, "net_moment_μB_per_formula_unit": 7.28, "dimensions_of_bonding": 3, "is_polar": false, "nearest_neighbours_Å": {"Ti–Mn": 2.6, "Zr–Mn": 2.95}, "neighbours": {"Zr": "8 Mn at 2.95 Å, 4 Zr at 3.05 Å and 2 Ti at 3.63 Å", "Ti1": "8 Mn (4 at 2.61 and 4 at 2.70 Å), 5 Ti (1 at 2.92 and 4 at 3.05 Å) and 1 Zr at 3.63 Å", "Ti2": "8 Mn (4 at 2.60 and 4 at 2.68 Å) and 6 Ti (1 at 2.92, 4 at 3.05 and 1 at 3.18 Å)", "Mn1": "8 Ti at 2.68 Å and 6 Mn at 3.05 Å", "Mn2": "4 Ti at 2.70 Å, 4 Zr at 2.95 Å and 5 Mn (4 at 3.05 and 1 at 3.09 Å)", "Mn3": "8 Ti (4 at 2.60 and 4 at 2.61 Å) and 6 Mn (5 at 3.05 and 1 at 3.09 Å)"}, "lowest_mixture_of_other_formulas": [{"formula": "TiMn", "space_group": "Pm-3m", "share_of_atoms": 0.6, "formation_energy_eV_per_atom": -0.124, "structure_is_by_analogy": true}, {"formula": "ZrMn2", "space_group": "P6_3/mmc", "share_of_atoms": 0.3, "formation_energy_eV_per_atom": -0.171, "structure_is_from": "the Materials Project"}, {"formula": "Ti", "share_of_atoms": 0.1}], "energy_above_that_mixture_meV_per_atom": 25}, "notes_on_the_results": {"notes": ["The formation energy is relative to ω-Zr (lower in r²SCAN than its usual form), ω-Ti (lower in r²SCAN than its usual form) and antiferromagnetic δ-Mn (lower in r²SCAN than its usual form)."]}, "run_times": {"relaxation_and_ground_state": ["The learned potential PET-OMat, first guess at the structure, which DFT may not use (10 atoms): 7 s on 4 vCPUs (Intel Xeon).", "r²SCAN single point, 4 runs (10 atoms, spin-polarised): from 27 s (64 k-points) to 62 s (256 k-points, light settings) on 4 vCPUs (AMD EPYC), summing to 3.0 min.", "r²SCAN single point, 5 runs (20 atoms, 128 k-points, spin-polarised, light settings): 16 to 21 s each on 16 vCPUs (AMD EPYC), summing to 94 s.", "r²SCAN relaxation, 10 runs (spin-polarised): from 8 s (10 atoms, 288 k-points, 2 steps) to 2.5 min (40 atoms, 72 k-points, 8 steps) on 16 vCPUs (AMD EPYC), summing to 8.9 min.", "r²SCAN single point, 11 runs (spin-polarised): from 15 s (10 atoms, 196 k-points, light settings) to 43 s (10 atoms, 576 k-points) on 4 vCPUs (AMD EPYC), summing to 4.9 min.", "r²SCAN single point, 19 runs (spin-polarised): from 15 s (20 atoms, 128 k-points, light settings) to 48 s (40 atoms, 64 k-points, light settings) on 16 vCPUs (AMD EPYC), summing to 7.8 min.", "r²SCAN relaxation (20 atoms, 144 k-points, spin-polarised, 8 steps): 2.6 min on 16 vCPUs (AMD EPYC).", "r²SCAN single point with band energies (10 atoms, 576 k-points, bands at 162 k-points, spin-polarised): 21 s on 16 vCPUs (AMD EPYC).", "Together these used 6.2 vCPU-hours."]}}